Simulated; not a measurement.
{"formula": "ZrGeTe4", "space_group": "Cmc2_1", "property": "the band gap as a Kohn–Sham gap plus an explicit derivative discontinuity", "method": {"name": "the GLLB-SC potential, starting from the crystal as relaxed in r²SCAN+rVV10", "program": "GPAW 26.7.0", "run_in": "GLLB-SC", "in_general": "Kuisma and colleagues' potential (2010) models exact exchange, and jumps when an electron is added. It runs self-consistently on the ground state's structure, in any antiferromagnetic order, without spin–orbit coupling. Against measured gaps (Tran and Blaha's list, 2017), at measured cells, ours err by 0.35 eV without bias for 29 common s–p semiconductors. They average 0.8 eV too high for 19 wide-gap insulators, and 0.9 too low for four copper(I) compounds. GPAW gives the levels and the discontinuity, and our own scripts find the band edges. Any check in JDFTx uses pseudopotentials from an atomic solver of our own, since it can't read GPAW's files."}, "values": {"band_gap_in_GLLB-SC_in_eV": 0.63, "excess_of_the_least_direct_gap_over_the_band_gap_in_GLLB-SC_in_eV": 0.1}, "structure": {"cell": {"a": 4.007, "b": 16.194, "c": 11.078}, "sites": [["Zr", "4a", 0, 0.1529, 0], ["Ge", "4a", 0, 0.2716, 0.1911], ["Te", "4a", 0, 0.1208, 0.7264], ["Te", "4a", 0, 0.2217, 0.4233], ["Te", "4a", 0, 0.3994, 0.6859], ["Te", "4a", 0, 0.4815, 0.4698]], "relaxed_in": "r²SCAN+rVV10", "starting_structure": "a measured one from the Crystallography Open Database"}, "notes_on_the_results": {"notes": ["Band gap in GLLB-SC, by GPAW, on the structure that r²SCAN+rVV10 gave: 0.63 eV, indirect, from the zone-boundary point k = (0, 1, 0) to the zone-boundary point k = (0, 0, 0.5). The least direct gap is 0.73 eV, at the zone-boundary point k = (0, 1, 0). Here k is in the reciprocal axes of the conventional cell.", "The Kohn–Sham levels lie 0.44 eV apart, and the derivative discontinuity raises the empty ones by 0.19 eV.", "Band gap in r²SCAN+rVV10 itself, by our DFT code in the ground state: 0.46 eV, indirect, from the zone-boundary point k = (0, 1, 0) to the zone-boundary point k = (0, 0, 0.5)."]}, "run_times": {"this_calculation": ["GPAW, GLLB-SC ground state and band-edge search (12 atoms, 81 k-points): 6.0 min on 16 vCPUs (AMD EPYC)."]}}